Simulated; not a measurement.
{"formula": "Rh3PtGe4", "space_group": "Pm", "property": "electric field gradients and quadrupole couplings", "method": {"name": "r²SCAN", "program": "dft", "known_error": "These runs use's own PAW data, which differ from the ground state's."}, "notes": ["The gradients are for atoms at rest. Vzz is the tensor's principal value of largest size. A coupling is the size of eQVzz/h, for the isotope's tabulated quadrupole moment Q (Stone, IAEA, INDC(NDS)-0833, 2021). A site's number counts its element's sites in the structure's order.", "Spin–orbit coupling is left out, which can move the gradients at and beside Pt. In our tests it moved some heavy elements' by next to nothing, and Bi's in Bi₂Se₃ by over half.", "We haven't compared a gradient at Pt with measurement, so the known error doesn't cover it."], "caution": "Some of these results are doubtful; see the notes after them.", "structure": {"cell": {"a": 5.601, "b": 3.467, "c": 6.354, "beta": 90.26}, "sites": [["Rh", "1a", 0, 0, 0], ["Rh", "1a", 0.4993, 0, 0.9065], ["Rh", "1b", 0.5009, 0.5, 0.5023], ["Pt", "1b", 0.0025, 0.5, 0.4065], ["Ge", "1a", 0.3198, 0, 0.2723], ["Ge", "1a", 0.807, 0, 0.6364], ["Ge", "1b", 0.1966, 0.5, 0.7833], ["Ge", "1b", 0.6887, 0.5, 0.1274]], "relaxed_in": "r²SCAN", "starting_structure": "a calculated one from the Open Quantum Materials Database"}, "values": {"sites": {"Rh1": {"Vzz_1e21_V_per_m2": 6.52, "asymmetry": 0.11}, "Rh2": {"Vzz_1e21_V_per_m2": 6.69, "asymmetry": 0.23}, "Rh3": {"Vzz_1e21_V_per_m2": 5.26, "asymmetry": 0.89}, "Pt": {"Vzz_1e21_V_per_m2": 19.0, "asymmetry": 0.19, "Vzz_axis": "along b"}, "Ge1": {"Vzz_1e21_V_per_m2": -9.31, "asymmetry": 0.03, "isotope": "73Ge", "quadrupole_coupling_size_MHz": 44.1, "highest_NQR_line_MHz": 7.36}, "Ge2": {"Vzz_1e21_V_per_m2": -7.1, "asymmetry": 0.44, "isotope": "73Ge", "quadrupole_coupling_size_MHz": 33.6, "highest_NQR_line_MHz": 5.52}, "Ge3": {"Vzz_1e21_V_per_m2": -8.12, "asymmetry": 0.72, "isotope": "73Ge", "quadrupole_coupling_size_MHz": 38.5, "highest_NQR_line_MHz": 6.14}, "Ge4": {"Vzz_1e21_V_per_m2": -7.01, "asymmetry": 0.5, "isotope": "73Ge", "quadrupole_coupling_size_MHz": 33.2, "highest_NQR_line_MHz": 5.42}}}, "ground_state": {"method": "r²SCAN", "program": "dft", "energy_above_hull_meV_per_atom": 0, "magnetic_order": "none"}, "notes_on_the_results": {"notes": ["By Löwdin's projections in the DFT code, Pt's d orbitals hold 8.93 electrons, and dxy + dx²−y² − (dxz + dyz)/2 − dz² is −0.07, with z along the axis of Vzz. These counts move charge from anions to cations, so they compare only between sites with like neighbours, and to about 0.03 electron. A positive imbalance makes Vzz more positive, but uneven p orbitals, which aren't counted, often outweigh it.", "The gradient at Pt is what is left of large parts that cancel.", "At Rh1, Rh2, Rh3, Ge1, Ge2, Ge3 and Ge4, a coarser mesh of k-points may change the gradient by up to a quarter, or by 0.04 × 10²¹ V/m² where it is small.", "Where the asymmetry is near 1, Vzz's sign and axis say little."]}, "run_times": {"this_property": ["r²SCAN single point with electric field gradients (8 atoms, 3,240 k-points): 58 s on 16 vCPUs (Intel Xeon).", "r²SCAN single point with electric field gradients on a coarser k-mesh as a check (8 atoms, 1,456 k-points): 4.3 min on 4 vCPUs (Intel Xeon).", "r²SCAN single point (8 atoms, 672 k-points): 28 s on 16 vCPUs (AMD EPYC).", "Together these used 40 vCPU-minutes."]}}